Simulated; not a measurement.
{"formula": "Na14Mg2Te9", "space_group": "P-3", "property": "point defect", "of": {"defect": "Pr on Na's site", "site": ["Na", "6g", 0.0241, 0.3498, 0.0891]}, "method": {"name": "r²SCAN+rVV10 supercell at one k-point, searched from several starting structures in PBEsol, corrected for its size, and set against HSE06's band edges, with the 4f electrons of Pr held in the core, as many as Pr³⁺ has", "program": "VASP 6.6.1, with our DFT code for the band edges and the permittivity, and pydefect 0.10.1 for the correction", "known_error": "This sort of defect wasn't checked systematically, but donors' levels deeper than 0.1 eV were 0.4 eV from measured ones on average, and anion vacancies' 0.6 eV; any level at which the 4f shell of Pr gains or loses an electron is missing, and so is any charge that needs one; formation energies were 0.5 eV off for Schottky and Frenkel pairs, nearly all in halides, and a like calculation of neutral oxygen vacancies was 0.8 eV off."}, "notes": ["Charges from +2 to 0 were calculated, in a supercell of 75 atoms whose images lie 15.1 Å apart. There, at one mean-value k-point, away from Γ, VASP relaxed 14 defect structures with PBEsol, and then, with r²SCAN+rVV10, the best at each charge that the defect held. A relaxation stops, often at its first step in the second functional, once it is predicted to gain under 4 meV more in the first or 8 meV in the second, and that gain is counted. One that runs out of steps may have up to 50 meV left. The size correction (after Kumagai and Oba) uses a static permittivity of 6.5 to 6.7 by axis. Of three sites it is on the one that is lowest at a charge of +2, by 0.11 and 0.13 eV in PBEsol. Its other charges were started only there, and on another site its levels may differ.", "Each charge's spin was chosen at a k-point that splits degenerate levels, and in PBEsol unless another came close there, so a higher one may be the true one. Only the nearest neighbours are listed, so longer bonds may be left out. HSE06 often makes so wide a gap too narrow, by a few tenths of an eV or, in the widest, by over 2 eV, so levels may lie further from one edge or both than is given, and one just inside the true gap may be missed. The edges' error also passes into the formation energies of charged states, and of those with a shallow or localised carrier.", "The remaining notes are on the crystal's structure and ground state.", "The gap in r²SCAN+rVV10 is typically 20 to 30% too narrow, by our tests.", "With spin–orbit coupling a gap in r²SCAN+rVV10 is usually too narrow, so it needn't be nearer the real one than the gap without."], "caution": "Some of these results are doubtful; see the notes after them.", "structure": {"cell": {"a": 8.786, "c": 12.303}, "sites": [["Na", "2c", 0, 0, 0.251], ["Na", "6g", 0.0241, 0.3498, 0.0891], ["Na", "6g", 0.0538, 0.682, 0.4078], ["Mg", "2d", "1/3", "2/3", 0.7422], ["Te", "1a", 0, 0, 0], ["Te", "2d", "1/3", "2/3", 0.9715], ["Te", "6g", 0.0465, 0.6938, 0.6629]], "relaxed_in": "r²SCAN+rVV10", "starting_structure": "a calculated one from the Alexandria database"}, "values": {"host_band_gap_eV": 3.03, "stable_charges": [2, 1, 0], "further_charges_may_be_stable": true, "transition_levels": [{"charges": "+2/+1", "above_valence_band_eV": 2.08, "below_conduction_band_eV": 0.94}, {"charges": "+1/0", "above_valence_band_eV": 2.85, "below_conduction_band_eV": 0.17}], "formation_energy_with_fermi_level_at_valence_band_top_eV": {"+2": -2.19, "+1": -0.1, "0": 2.75}, "formation_energy_with_fermi_level_in_mid_gap_eV": 0.84, "growth_for_these_energies": {"favours_the_defect": "most", "chemical_potentials_from_elements_at_0_K_eV": {"Pr": -1.46, "Na": -0.59}, "in_equilibrium_with": ["the phases into which the crystal would decompose, in its place", "elemental Mg", "solid Na₂Te from the Materials Project", "solid Na₆MgTe₄ (structure by analogy)", "solid NaPrTe₂ from the Materials Project"]}, "unpaired_electrons_outside_4f_shells": {"+2": 0, "+1": 1, "0": 2}, "capture_of_a_carrier": {"charge_before": 1, "captures": "hole", "zero_phonon_line_eV": 2.08, "relaxation_energy_eV": 0.48, "mean_phonon_energy_meV": 19, "huang_rhys_factor": 25.7, "classical_barrier_to_nonradiative_capture_eV": 1.35, "emission_peak_if_radiative_eV": 1.61, "emission_width_at_300_K_eV": 0.38}}, "ground_state": {"method": "r²SCAN+rVV10", "program": "our DFT code", "energy_above_hull_meV_per_atom": 7, "magnetic_order": "none"}, "notes_on_the_results": {"notes": ["Aligned by the mean electrostatic potential, HSE06's valence-band top lies 0.27 eV below r²SCAN+rVV10's, and its conduction-band bottom 0.04 eV above r²SCAN+rVV10's, whose gap is 2.72 eV with the supercell's settings. These values leave out spin–orbit coupling, which narrows the ground state's gap by 0.23 eV. Unless it is said below, a deep level stays put while those edges move, so its depth changes by that edge's shift.", "At a charge of +2, it has 4 Te at 3.06 Å, 1 Mg at 3.83 Å and 1 Na at 3.89 Å, where Na had 4 Te at 3.10 to 3.17 Å, 4 Na at 3.58 to 3.70 Å and 1 Mg at 3.71 Å (of which 3 Na are now 3.81 to 3.97 Å away). At a charge of +1, with one unpaired electron and 85% of the atoms' spin on one Pr, it has 4 Te at 3.07 to 3.24 Å and 4 Na at 3.70 to 3.84 Å, where Na had 4 Te at 3.10 to 3.17 Å, 4 Na at 3.58 to 3.70 Å and 1 Mg at 3.71 Å (of which 1 Mg is now 4.00 Å away). At a charge of 0, with two unpaired electrons and 84% of the atoms' spin on one Pr, it has 4 Te at 3.17 to 3.36 Å and 4 Na at 3.53 to 3.89 Å, where Na had 4 Te at 3.10 to 3.17 Å, 4 Na at 3.58 to 3.70 Å and 1 Mg at 3.71 Å (of which 1 Mg is now 3.93 Å away).", "These energies put the crystal 7 meV per atom above its competing phases of other formulas, which is within the functional's error, so it is taken as level with them, which narrows the chemical potentials' range or fixes them.", "At a charge of +1 the defect can capture a hole from the valence-band top, which frees 2.08 eV. The atoms then move, by 3.9 amu^½ Å in mass-weighted distance, and give 0.48 eV to phonons, so the emission peaks at 1.61 eV. Of that relaxation, 0.16 eV is the correction for the cell's size, mostly for the ions' polarisation beyond it. The motion and its forces are only those within the cell. By the forces that set off that motion, the phonons' mean energy is 19 meV, and so the Huang–Rhys factor is 26. That makes the band 0.22 eV wide at half its height in the cold, and 0.38 eV at 300 K. The two states' parabolas cross 1.3 eV up, which is the classical barrier to capture without light. Any error in HSE06's gap passes into these energies. Stiff modes rule the phonons' mean energy, so the Huang–Rhys factor is a lower bound. This isn't the light of a transition within Pr's own d or f shells, which wasn't calculated. The hole is taken from its band's edge, though by this method it first traps itself in this crystal, by 0.22 eV, which would lower the zero-phonon line by as much. In our tests in GaN, this method's emission peaks were 0.15 to 0.9 eV too low.", "The 4f electrons of Pr are held in the core, so any band edge, level or trapping that they would bring is left out. No run was made at a negative charge, since the search stops where PBEsol shows no level of the defect's own for more electrons, so such a state isn't ruled out.", "With the Fermi level less than 1.09 eV above the valence-band top its energy is below zero, so it would form until it had pushed the Fermi level back.", "The remaining notes are on the crystal's structure and ground state.", "The ground state's band edges weren't searched for again with spin–orbit coupling, so its gap with that may be too wide."]}, "run_times": {"this_property": ["Our DFT code, r²SCAN single point (25 atoms, 18 k-points): 22 s on 4 vCPUs (Intel Xeon).", "Our DFT code, r²SCAN single point (25 atoms, 48 k-points): 14 s on 16 vCPUs (Intel Xeon).", "Our DFT code, r²SCAN single point with band energies, 3 runs (25 atoms): from 15 s (24 k-points, bands at 4 k-points) to 28 s (18 k-points, bands at 37 k-points) on 16 vCPUs (Intel Xeon), summing to 67 s.", "Our DFT code, HSE06 single point with band energies (25 atoms, 18 k-points, bands at 2 k-points): 3.5 min on 32 vCPUs (Intel Xeon).", "Our DFT code, r²SCAN DFPT Γ-point phonons, permittivity and Born charges with their ground state (25 atoms, 18 k-points, further k-points of its own for the field's response): 3.1 min on 16 vCPUs (Intel Xeon).", "pydefect, finite-size charge corrections, 12 runs: 2 to 3 s each on 4 vCPUs, summing to 25 s.", "Its runs, timed or not, include those on the perfect crystal, and any on an element, but not those behind its hull of competing phases."]}}